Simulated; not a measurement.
{"formula": "CaNi2Si2", "space_group": "I4/mmm", "property": "plasma frequency and Fermi velocity", "method": {"name": "r²SCAN", "program": "The DFT code and BoltzTraP2 26.3.1", "known_error": "In our tests on 28 metals, its plasma frequencies missed the measured ones by 13% in the median and were mostly too high, most of all in the magnets Fe and FeSn, at 1.7 and 2.6 times the measured."}, "notes": ["BoltzTraP2 interpolated the bands from 264 irreducible k-points. The sums over the Fermi surface are at 300 K, without spin–orbit coupling. The plasma frequency is Drude's, unscreened. All electrons are taken to have one mean free path λ, which isn't calculated. Correlations that make electrons heavier are left out."], "values": {"plasma_frequency_eV": 5.43, "rms_fermi_velocity_1e5_m_per_s": 5.59, "resistivity_times_mean_free_path_1e-16_ohm_m2": 9.65, "lowest_plasma_frequency_eV": 5.42, "highest_plasma_frequency_eV": 5.43, "resistivity_times_mean_free_path_along_best_axis_1e-16_ohm_m2": 9.0, "resistivity_times_mean_free_path_along_worst_axis_1e-16_ohm_m2": 11.3}, "structure": {"cell": {"a": 3.961, "c": 9.65}, "sites": [["Ca", "2a", 0, 0, 0], ["Ni", "4d", 0, 0.5, 0.25], ["Si", "4e", 0, 0, 0.369]], "relaxed_in": "r²SCAN", "starting_structure": "a calculated one from the Materials Project"}, "ground_state": {"method": "r²SCAN", "program": "dft", "energy_above_hull_meV_per_atom": 0, "magnetic_order": "none"}, "notes_on_the_results": {"notes": ["The plasma frequency is 5.42 eV in the ab plane and 5.43 along c, with a root mean square of 5.43.", "The resistivity times λ is 9.00 × 10⁻¹⁶ Ω m² in the ab plane and 11.3 along c, with a harmonic mean of 9.65."]}, "run_times": {"this_property": ["r²SCAN single point with band energies, 3 runs (5 atoms, 576 k-points): from 8 s (bands at 100 k-points) to 14 s (bands at 320 k-points) on 4 vCPUs, summing to 32 s.", "BoltzTraP2, band interpolation and Boltzmann transport, 2 runs (5 atoms, 4 bands): 6 s (100 irreducible k-points) and 11 s (264 irreducible k-points) on 4 vCPUs (Intel Xeon).", "Together these used 3.3 vCPU-minutes."]}}